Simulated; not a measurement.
{"formula": "CsYSiO4", "space_group": "P2_1/m", "property": "band gap", "method": {"name": "HSE06, without phonons or spin–orbit coupling, but for the values that name the coupling", "program": "dft"}, "notes": ["Coordinates of k are in the reciprocal axes of the conventional cell."], "values": {"band_gap_eV": 6.22, "gap_type": "direct", "valence_top_at": "Γ", "conduction_bottom_at": "Γ", "least_direct_gap_eV": 6.22, "band_gap_with_spin_orbit_eV": 6.22}, "structure": {"cell": {"a": 5.566, "b": 5.696, "c": 8.023, "beta": 108.67}, "sites": [["Cs", "2e", 0.2002, 0.25, 0.4323], ["Y", "2e", 0.2809, 0.25, 0.961], ["Si", "2e", 0.736, 0.25, 0.8511], ["O", "2e", 0.9106, 0.25, 0.7239], ["O", "2e", 0.9347, 0.25, 0.0512], ["O", "4f", 0.4584, 0.5266, 0.1677]], "relaxed_in": "r²SCAN", "starting_structure": "a calculated one from the Alexandria database"}, "ground_state": {"method": "r²SCAN", "program": "dft", "energy_above_hull_meV_per_atom": 27, "band_gap_eV": 5.33, "magnetic_order": "none"}, "notes_on_the_results": {"notes": ["The valence bands are as high at the zone-boundary point k = (0, 0, 0.5), to within 0.01 eV.", "Spin–orbit coupling doesn't change the gap in r²SCAN on this structure, and so is taken not to change HSE06's."], "on_the_method": {"known_error": "In our tests on 19 crystals other than halides to which it gave over 6 eV, HSE06 missed the measured gap, mostly an edge of absorption, by 0.65 eV on average, and was usually too narrow."}}, "run_times": {"this_property": ["HSE06 single point with band energies (14 atoms, 24 k-points, bands at 4 k-points): 20 s on 16 vCPUs (Intel Xeon).", "r²SCAN+SOC single point with band energies (14 atoms, 36 k-points, with a search for the band edges over many further k-points): 9 s on 16 vCPUs (Intel Xeon).", "Together these used 7.7 vCPU-minutes.", "Of these, the runs added for a study of the band edges with spin–orbit coupling (methods run: r²SCAN+SOC) used 2.4 vCPU-minutes.", "A calculation may also rest on runs that weren't added for it."]}}